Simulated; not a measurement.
{"formula": "Au4SnSb3", "space_group": "Pm-3m", "property": "orbital make-up of the electronic states", "method": {"name": "r²SCAN, with Löwdin's projections of the states", "program": "our DFT code", "known_error": "In our tests on 61 crystals, our DFT code and VASP agreed within 0.05 eV on a centre and 1 point on a share nine times in ten, but another choice of orbitals often changes a share by 10 to 60% of itself, and typically moves a centre by 0.1 eV, or by 0.3 for an early metal's d and 0.7 for a metal's p."}, "notes": ["Our DFT code projects the states on free atoms' orbitals, made orthogonal by Löwdin's method, and our own script averages over energy, so counts and shares are approximate.", "A shell's centre is the mean energy of the middle 80% of its filled states, over all its element's atoms, and its marks are the means around their 10% and 90% points. Its count includes its share of the bonds, so a formally empty shell has one too.", "Energies are from the Fermi level, and states are counted down to −12 eV, or −17 for Sn 5s, Sn 5p, Sb 5s and Sb 5p. A shell may have gaps between its marks, so its centre is a mean and needn't be a level. Weight in a distant band can pull a mark far out, and the centre too.", "Densities of states are of both spins, and are converged to about 5%, except beside narrow peaks and in dips. Those at the Fermi level are averaged over about 0.1 eV, so beside a steep edge they take in its tail.", "The rest of the states lies in shells that aren't named, such as most elements' outer s, or in no orbital, as between the atoms. Most metals' empty p shells aren't projected on, so their neighbours' counts and shares take in part of that weight.", "These states are calculated without spin–orbit coupling, which would split Au 5d, Sb 5p and Sn 5p."], "structure": {"cell": {"a": 5.699}, "sites": [["Au", "1a", 0, 0, 0], ["Au", "3c", 0, 0.5, 0.5], ["Sn", "1b", 0.5, 0.5, 0.5], ["Sb", "3d", 0.5, 0, 0]], "relaxed_in": "r²SCAN", "starting_structure": "a calculated one from the Alexandria database"}, "values": {"filled_shells": {"Au 5d": {"electrons_per_atom": 9.6, "centre_eV": -4.88, "lower_mark_eV": -5.9, "upper_mark_eV": -3.6}, "Sn 5s": {"electrons_per_atom": 1.8, "centre_eV": -7.08, "lower_mark_eV": -8.9, "upper_mark_eV": -1.8}, "Sn 5p": {"electrons_per_atom": 2.5, "centre_eV": -3.54, "lower_mark_eV": -6.9, "upper_mark_eV": -0.5}, "Sb 5s": {"electrons_per_atom": 1.8, "centre_eV": -9.26, "lower_mark_eV": -11.1, "upper_mark_eV": -2.7}, "Sb 5p": {"electrons_per_atom": 3.4, "centre_eV": -3.44, "lower_mark_eV": -6.4, "upper_mark_eV": -0.5}}, "states_at_the_fermi_level_per_eV_per_atom": 0.42, "mean_states_per_eV_per_atom_in_ranges_from_the_fermi_level": {"−1.5 to 0 eV": 0.46, "−0.3 to 0 eV": 0.43, "0 to 0.3 eV": 0.4, "0 to 1.5 eV": 0.44}, "shares_at_the_fermi_level_percent": {"Sb 5p": 51, "Sn 5p": 17, "Au 5d": 13, "Sb 5s": 4, "Sn 5s": 2, "the rest": 13}, "states_at_the_fermi_level_per_eV_per_atom_of_its_element": {"Au 5d": 0.11, "Sn 5s": 0.052, "Sn 5p": 0.57, "Sb 5s": 0.045, "Sb 5p": 0.57}}, "ground_state": {"method": "r²SCAN", "program": "our DFT code", "energy_above_hull_meV_per_atom": 25, "magnetic_order": "none"}, "notes_on_the_results": {"notes": ["Within 1.5 eV of the Fermi level the density of states, per eV and atom and averaged over about 0.1 eV, is highest (0.55) at −0.70 eV. Within 1.5 eV of the Fermi level it is lowest (0.39) at −1.00 eV."]}, "run_times": {"this_property": ["Our DFT code, r²SCAN single point with density of states (8 atoms, 6×6×6 k-mesh, 12×12×12 k-mesh for the density of states): 24 s on 4 vCPUs (AMD EPYC)."]}}